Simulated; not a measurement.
{"formula": "Bi2Te", "space_group": "P-3m1", "property": "orbital make-up of the electronic states", "method": {"name": "r²SCAN+rVV10, with Löwdin's projections of the states", "program": "our DFT code", "known_error": "In our tests on 61 crystals, our DFT code and VASP agreed within 0.05 eV on a centre and 1 point on a share nine times in ten, but another choice of orbitals often changes a share by 10 to 60% of itself, and typically moves a centre by 0.1 eV, or by 0.3 for an early metal's d and 0.7 for a metal's p."}, "notes": ["Our DFT code projects the states on free atoms' orbitals, made orthogonal by Löwdin's method, and our own script averages over energy, so counts and shares are approximate.", "A shell's centre is the mean energy of the middle 80% of its filled states, over all its element's atoms, and its marks are the means around their 10% and 90% points. Its count includes its share of the bonds, so a formally empty shell has one too.", "Energies are from the Fermi level, and states are counted down to −17 eV. A shell may have gaps between its marks, so its centre is a mean and needn't be a level. Weight in a distant band can pull a mark far out, and the centre too.", "Densities of states are of both spins, and are converged to about 5%, except beside narrow peaks and in dips. Those at the Fermi level are averaged over about 0.1 eV, so beside a steep edge they take in its tail.", "The rest of the states lies in shells that aren't named, such as most elements' outer s, or in no orbital, as between the atoms.", "These states are calculated without spin–orbit coupling, which would split Bi 6p and Te 5p."], "caution": "The crystal's structure or ground state is in some doubt; see the notes after the results.", "values": {"filled_shells": {"Bi 6s": {"electrons_per_atom": 1.9, "centre_eV": -11.06, "lower_mark_eV": -13.1, "upper_mark_eV": -6.3}, "Bi 6p": {"electrons_per_atom": 2.9, "centre_eV": -3.01, "lower_mark_eV": null, "upper_mark_eV": -1.0}, "Te 5s": {"electrons_per_atom": 1.9, "centre_eV": -11.6, "lower_mark_eV": -13.3, "upper_mark_eV": -8.2}, "Te 5p": {"electrons_per_atom": 4.3, "centre_eV": -3.16, "lower_mark_eV": -5.8, "upper_mark_eV": -1.5}}, "states_at_the_fermi_level_per_eV_per_atom": 0.042, "mean_states_per_eV_per_atom_in_ranges_from_the_fermi_level": {"−1.5 to 0 eV": 0.39, "−0.3 to 0 eV": 0.083, "0 to 0.3 eV": 0.095, "0 to 1.5 eV": 0.53}, "shares_at_the_fermi_level_percent": {"Bi 6p": 73, "Te 5p": 14, "Te 5s": 6, "Bi 6s": 4, "the rest": 3}, "states_at_the_fermi_level_per_eV_per_atom_of_its_element": {"Bi 6s": 0.003, "Bi 6p": 0.046, "Te 5s": 0.008, "Te 5p": 0.017}}, "structure": {"cell": {"a": 4.466, "c": 18.233}, "sites": [["Bi", "2c", 0, 0, 0.3412], ["Bi", "2d", "1/3", "2/3", 0.1091], ["Bi", "2d", "1/3", "2/3", 0.4308], ["Te", "1a", 0, 0, 0], ["Te", "2d", "1/3", "2/3", 0.7984]], "relaxed_in": "r²SCAN+rVV10", "starting_structure": "a calculated one from the Alexandria database"}, "ground_state": {"method": "r²SCAN+rVV10", "program": "our DFT code", "energy_above_hull_meV_per_atom": 5, "magnetic_order": "none"}, "notes_on_the_results": {"notes": ["Part of Bi 6p lies far down, among the s bands, which pull its lower mark down to −7.9 eV, so that isn't given as a value.", "Within 1.5 eV of the Fermi level the density of states, per eV and atom and averaged over about 0.1 eV, is highest (0.98) at +0.85 eV. It stays above half of that from +0.43 to +1.33 eV. Within 1.5 eV of the Fermi level it is lowest (0.021) at −0.05 eV.", "The remaining notes are on the crystal's structure and ground state.", "The ground state's bands, in r²SCAN+rVV10, touch or overlap only slightly, and that functional can close a real gap."]}, "run_times": {"this_property": ["Our DFT code, r²SCAN+rVV10 single point with density of states (9 atoms, 192 k-points, 1,156-point k-mesh for the density of states): 22 s on 16 vCPUs (AMD EPYC)."]}}